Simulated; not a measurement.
{"formula": "Mn3Cr5O16", "space_group": "Cm", "property": "orbital make-up of the electronic states", "method": {"name": "r²SCAN+U (U = 1.7 eV on Mn and 1 eV on Cr), with Löwdin's projections of the states", "program": "our DFT code", "known_error": "In our tests on eleven compounds of Cr to Ni, VASP's U, which acts on other orbitals than our DFT code's, gave the d states 1 to 9 points more of the valence edge, in one made the lowest empty state another band's, and moved the d states' centre up by up to 0.4 eV and the anion's p down by up to 0.6 in the five where those were compared, while another choice of orbitals often changes a share by 10 to 60% of itself."}, "notes": ["Our DFT code projects the states on free atoms' orbitals, made orthogonal by Löwdin's method, and our own script averages over energy, so counts and shares are approximate.", "A shell's centre is the mean energy of the middle 80% of its filled states, over all its element's atoms, and its marks are the means around their 10% and 90% points. Its count includes its share of the bonds, so a formally empty shell has one too.", "What a shell has below the lowest energy that is counted, as in the 2s bands of N, O and F, is left out, so its count can be short.", "Energies are from the Fermi level, and states are counted down to −12 eV. A shell may have gaps between its marks, so its centre is a mean and needn't be a level. Weight in a distant band can pull a mark far out, and the centre too.", "The U lowers the filled states of the shell that it acts on and raises the empty ones, so these figures depend on its size.", "Densities of states are of both spins, and are converged to about 5%, except beside narrow peaks and in dips. Those at the Fermi level are averaged over about 0.1 eV, so beside a steep edge they take in its tail.", "The rest of the states lies in shells that aren't named, such as most elements' outer s, or in no orbital, as between the atoms. Most metals' empty p shells aren't projected on, so their neighbours' counts and shares take in part of that weight.", "The remaining notes are on the crystal's structure and ground state.", "r²SCAN+U can choose the wrong magnetic order, or give one to a crystal that really has none."], "caution": "The crystal's structure or ground state is in some doubt; see the notes after the results.", "values": {"filled_shells": {"Mn 3d": {"electrons_per_atom": 4.8, "centre_eV": -4.41, "lower_mark_eV": -6.5, "upper_mark_eV": -1.9}, "Cr 3d": {"electrons_per_atom": 3.9, "centre_eV": -3.19, "lower_mark_eV": -5.9, "upper_mark_eV": -0.5}, "O 2p": {"electrons_per_atom": 4.8, "centre_eV": -3.54, "lower_mark_eV": -5.8, "upper_mark_eV": -1.2}}, "states_at_the_fermi_level_per_eV_per_atom": 0.27, "mean_states_per_eV_per_atom_in_ranges_from_the_fermi_level": {"−1.5 to 0 eV": 0.48, "−0.3 to 0 eV": 0.36, "0 to 0.3 eV": 0.17, "0 to 1.5 eV": 0.14}, "shares_at_the_fermi_level_percent": {"O 2p": 52, "Cr 3d": 43, "Mn 3d": 2, "the rest": 4}, "states_at_the_fermi_level_per_eV_per_atom_of_its_element": {"Mn 3d": 0.051, "Cr 3d": 0.55, "O 2p": 0.21}}, "structure": {"cell": {"a": 9.911, "b": 5.704, "c": 8.719, "beta": 90.33}, "sites": [["Mn", "2a", 0, 0, 0], ["Mn", "4b", 0.0867, 0.2535, 0.4974], ["Cr", "2a", 0.336, 0, 0.4886], ["Cr", "2a", 0.5052, 0, 0.7719], ["Cr", "2a", 0.8407, 0, 0.2739], ["Cr", "4b", 0.2522, 0.2473, 0.9918], ["O", "2a", 0.0022, 0, 0.3868], ["O", "2a", 0.1685, 0, 0.1039], ["O", "2a", 0.1688, 0, 0.6025], ["O", "2a", 0.3439, 0, 0.8924], ["O", "2a", 0.5095, 0, 0.3834], ["O", "2a", 0.6518, 0, 0.6236], ["O", "2a", 0.7006, 0, 0.1232], ["O", "2a", 0.84, 0, 0.884], ["O", "4b", 0.0886, 0.2548, 0.8895], ["O", "4b", 0.2579, 0.2517, 0.3886], ["O", "4b", 0.411, 0.2829, 0.125], ["O", "4b", 0.4338, 0.215, 0.6225]], "relaxed_in": "r²SCAN+U (U = 1.7 eV on Mn and 1 eV on Cr)", "starting_structure": "a calculated one from the Materials Project"}, "ground_state": {"method": "r²SCAN+U", "program": "our DFT code", "energy_above_hull_meV_per_atom": 102, "magnetic_order": "ferromagnetic"}, "notes_on_the_results": {"notes": ["Within 1.5 eV of the Fermi level the density of states, per eV and atom and averaged over about 0.1 eV, is highest (0.79) at the lower end of that range. Within 1.5 eV of the Fermi level it is lowest (0.000) at the upper end of that range.", "The remaining notes are on the crystal's structure and ground state.", "The electrons with a U may settle in several states, and this is the lowest that a search found in this cell.", "The crystal comes out as a metal with its U, which suits insulators: a U favours moments, and an order of charges or orbitals that would open a gap can be missed."]}, "run_times": {"this_property": ["Our DFT code, r²SCAN+U single point with density of states (24 atoms, 196 k-points, 1,352-point k-mesh for the density of states, spin-polarised): 9.5 min on 16 vCPUs (AMD EPYC)."]}}